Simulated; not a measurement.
{"material": "amorphous SiO₂/largely crystalline HfO₂ with an oxide layer of 75% Ti and 25% C", "family": "dipole layers between amorphous silica and largely crystalline hafnia", "design": {"dopant": "Ti", "codopant": "C", "share": 25}, "added_cations_1e14_per_cm2": {"C": 1.81, "Ti": 5.44}, "method": "Learned potentials made this structure. NEP89 quenched the two films, and PET-MAD relaxed them, and then, with every mass set to 25 u, melted the middle of the stack at 5000 K, held it at 3200 K for 4.5 ps, cooled it to 1400 K in 9 ps and then to 100 K, and relaxed it. r²SCAN at 500 eV (PAW, Γ point, dipole correction) then relaxed it for up to 12 steps, towards 0.12 eV/Å. Atoms tagged 0 stayed where the potentials put them, and those tagged 2 moved as one body. The undoped stacks' and crystalline oxides' values were calculated beforehand in the DFT code, with the same PAW files. A threshold shift is the vacuum step of a blank, which is the same stack with a layer of HfO₂, less this stack's. In trials with C alone, no chain of bonds joined the silica to the hafnia in 12 of 16 cells. The shift of such a cell is that of two separate faces with the oxide between them, and not of a bonded gate stack. About half of the carbon was free CO₂.", "check_against_measurements": "This method missed its check: for six elements, differences between mean shifts were 0.32 V off, where 0.25 was allowed and predicting no change gives 0.44. That supports a large change's direction, and not its size. The other quantities are unchecked. No measured shift was compared for C. Measured with Ti alone, in other stacks: about +0.25 V for 1 nm of its oxide (Maeng et al., Applied Physics Letters 96, 082905, 2010).", "limits": "There is no silicon channel, gate metal or fixed charge, and the layer was put at the interface by hand. The potentials have no explicit long-range electrostatics. PET-MAD's energies favour large dipoles more than r²SCAN's do, so it probably exaggerates differences between layers. The slab's free faces can set its gap. The melt's height is fixed by an assumed volume for each oxide, which the added thickness mostly repeats.", "note": "This is one small glass. Its step scatters from glass to glass by 0.6 to 1.2 V, depending on the layer, so only the mean of many is a prediction. A state's shares are as the DFT code divides it among the atoms, and another division would give other shares.", "zero_of_the_shifts": "The blank only adds HfO₂ to HfO₂, which should shift nothing, yet its vacuum step lies 0.26 ± 0.05 V from that of the stack with no layer, for an unknown cause. So the zero of these shifts is unsure by about that much, and those from the blank were mostly more negative than the measured ones. This layer's mean shift is negative from the blank and positive from the stack with no layer, so the calculation doesn't show which way it moves a threshold.", "threshold_shift_of_all_cells_V": {"mean": -0.143, "standard_error": 0.059, "cells": 124, "mean_from_the_stack_with_no_layer": 0.131}, "r2SCAN": {"vacuum_step_hafnia_less_silica_eV": -1.456, "slab_gap_eV": 3.291, "highest_filled_state_shares": {"O": 0.95, "Si": 0.01, "Hf": 0.02, "Ti": 0.01, "C": 0.01}, "lowest_empty_state_shares": {"O": 0.21, "Si": 0.0, "Hf": 0.04, "Ti": 0.74, "C": 0.01}, "threshold_shift_V": -0.468, "largest_force_left_eV_per_angstrom": 0.071, "dopants": {"C": {"effective_coordination_number": 2.79, "oxygen_bond_angstrom": 1.274, "share_of_its_oxygens_on_Si": 0.33, "share_of_its_oxygens_on_Hf": 0.0}, "Ti": {"effective_coordination_number": 4.34, "oxygen_bond_angstrom": 1.87, "share_of_its_oxygens_on_Si": 0.12, "share_of_its_oxygens_on_Hf": 0.67}}, "Si_O_Si_bridges": 45, "oxygens_on_one_Si": 6, "O_O_bonds": 0}, "structure_from_the_learned_potentials": {"cell_angstrom": [10.5, 10.5, 29.0], "elements": "O O O O O Si O Si O O O O Si O Si O Si O Si O O O O Si O Si Si Si O Si O O O Si O Si Si O Si Si O O Si O O Si O Si O O O O O O O Si Si O O O O Si O O O O O O Si O O Si O O O O Hf O Hf Hf Hf Hf O O O O O O O Hf O O O O O O Hf O Hf Hf O O O O O O Hf O O O O Hf O Hf O O O Hf O Hf O O O O Hf O O O O O Hf Hf Hf O O Hf Hf O O Hf O Hf Hf Hf O O Ti Ti O Ti O O O O O O O O O Ti Ti O C O C Ti O O", "tags": "111010001010100110011111111010010001111111010010001100111010000001000010112111222221212221211121221211112122112121212222221122122212111112112112111111111111111111111111", "positions_angstrom": [[4.54, 2.309, 10.098], [2.33, 7.653, 9.686], [5.357, 8.179, 9.784], [7.817, 4.798, 7.858], [10.397, 2.146, 12.328], [1.522, 1.25, 6.107], [5.402, 3.393, 7.601], [4.64, 0.647, 6.238], [5.455, 0.083, 10.521], [2.52, 8.545, 5.287], [4.046, 4.861, 9.568], [1.077, 5.396, 6.588], [5.468, 1.218, 9.316], [9.558, 6.74, 7.819], [8.636, 4.002, 6.702], [7.055, 1.543, 9.284], [2.491, 7.684, 11.311], [3.071, 0.876, 5.993], [10.462, 2.067, 8.461], [3.629, 8.802, 11.692], [1.118, 8.072, 12.013], [7.541, 6.794, 9.478], [4.785, 1.591, 12.827], [9.846, 5.023, 11.511], [8.566, 2.167, 13.596], [10.372, 7.668, 12.968], [4.438, 9.36, 10.418], [1.106, 8.886, 6.005], [9.617, 6.408, 12.262], [4.436, 5.568, 5.606], [0.708, 10.421, 5.544], [0.615, 2.707, 9.78], [4.964, 9.688, 5.605], [10.241, 6.297, 6.4], [1.336, 2.779, 5.502], [8.036, 9.633, 12.395], [4.27, 5.342, 11.052], [8.43, 0.269, 11.28], [4.048, 2.435, 11.686], [8.153, 0.391, 9.685], [3.026, 6.201, 11.666], [9.476, 5.116, 9.947], [2.011, 4.146, 6.134], [9.473, 0.884, 8.927], [1.316, 8.785, 7.631], [4.153, 4.334, 8.086], [2.433, 2.202, 11.663], [5.995, 3.208, 6.077], [0.04, 7.7, 5.622], [4.352, 5.691, 7.227], [0.86, 4.444, 11.648], [9.357, 8.926, 13.037], [7.597, 3.036, 5.971], [9.241, 5.176, 5.732], [3.258, 9.98, 9.425], [1.014, 2.855, 11.33], [6.974, 8.189, 10.006], [9.753, 3.099, 7.443], [7.275, 8.443, 11.578], [5.626, 4.54, 5.212], [3.855, 8.33, 7.526], [4.02, 8.399, 5.896], [4.667, 7.1, 5.16], [5.421, 1.825, 5.473], [1.115, 1.322, 7.652], [7.676, 9.418, 9.17], [2.792, 3.655, 7.487], [5.012, 0.698, 7.823], [2.661, 8.774, 8.548], [3.067, 4.83, 5.092], [4.267, 4.017, 12.034], [8.626, 5.834, 8.788], [2.343, 8.458, 19.81], [3.439, 3.358, 17.751], [2.25, 2.07, 23.907], [0.849, 5.731, 18.266], [4.092, 9.761, 19.622], [4.254, 8.542, 17.927], [7.5, 8.468, 23.48], [2.248, 5.882, 22.384], [0.5, 8.469, 23.482], [0.5, 3.218, 23.482], [7.5, 6.995, 22.092], [0.44, 7.223, 14.402], [0.499, 9.72, 21.897], [9.182, 1.201, 16.489], [0.5, 1.746, 22.092], [5.751, 7.323, 23.906], [0.5, 4.469, 21.899], [5.097, 5.682, 13.582], [9.248, 9.762, 23.853], [3.886, 5.906, 18.529], [2.216, 5.735, 20.298], [6.091, 8.54, 19.684], [9.249, 2.07, 23.905], [6.97, 0.408, 17.972], [4.0, 8.468, 23.483], [7.499, 1.745, 22.091], [5.687, 2.089, 17.702], [5.749, 5.881, 22.384], [8.946, 9.302, 18.502], [2.253, 3.161, 20.072], [5.714, 5.715, 20.247], [4.721, 10.032, 15.037], [2.249, 7.321, 23.908], [0.799, 8.227, 17.927], [5.749, 0.632, 22.381], [9.25, 7.321, 23.907], [5.702, 0.484, 20.305], [4.046, 0.858, 18.238], [3.998, 4.468, 21.901], [0.554, 9.675, 19.475], [7.499, 9.719, 21.896], [3.934, 4.978, 16.542], [3.998, 9.718, 21.898], [6.015, 1.711, 15.764], [2.247, 9.763, 23.856], [2.249, 0.633, 22.382], [0.5, 6.996, 22.093], [9.25, 0.633, 22.381], [5.749, 2.072, 23.906], [5.749, 4.513, 23.858], [9.322, 0.326, 20.322], [9.22, 5.154, 20.2], [7.499, 3.217, 23.482], [4.0, 1.746, 22.093], [0.908, 0.418, 18.053], [3.999, 6.994, 22.096], [7.497, 4.468, 21.899], [2.246, 4.512, 23.859], [7.348, 4.486, 19.709], [9.25, 5.882, 22.383], [7.465, 10.058, 19.827], [5.58, 3.238, 19.524], [7.86, 2.903, 18.485], [5.648, 6.997, 18.507], [3.921, 4.32, 19.832], [9.249, 4.511, 23.855], [2.307, 0.45, 20.181], [2.212, 1.798, 18.576], [5.75, 9.763, 23.855], [0.597, 4.495, 19.757], [4.043, 8.352, 15.783], [4.0, 3.217, 23.483], [8.721, 4.112, 16.232], [3.812, 4.62, 14.679], [9.262, 2.794, 17.314], [1.004, 7.92, 16.014], [7.31, 8.672, 16.256], [7.223, 5.166, 16.18], [5.333, 6.581, 16.478], [2.525, 6.765, 16.532], [7.104, 10.261, 13.547], [8.431, 6.763, 15.844], [6.768, 5.2, 14.47], [4.403, 7.383, 14.128], [2.15, 9.125, 15.567], [5.789, 4.062, 16.868], [5.59, 6.022, 11.624], [5.71, 0.753, 14.246], [8.411, 10.151, 17.012], [0.341, 3.03, 18.295], [8.387, 7.99, 15.983], [7.3, 5.847, 18.196], [9.241, 2.691, 12.766], [2.123, 6.981, 18.582], [8.883, 3.855, 12.183], [9.469, 8.738, 15.945]]}, "structure_after_r2SCAN": {"cell_angstrom": [10.5, 10.5, 29.0], "elements": "O O O O O Si O Si O O O O Si O Si O Si O Si O O O O Si O Si Si Si O Si O O O Si O Si Si O Si Si O O Si O O Si O Si O O O O O O O Si Si O O O O Si O O O O O O Si O O Si O O O O Hf O Hf Hf Hf Hf O O O O O O O Hf O O O O O O Hf O Hf Hf O O O O O O Hf O O O O Hf O Hf O O O Hf O Hf O O O O Hf O O O O O Hf Hf Hf O O Hf Hf O O Hf O Hf Hf Hf O O Ti Ti O Ti O O O O O O O O O Ti Ti O C O C Ti O O", "tags": "111010001010100110011111111010010001111111010010001100111010000001000010112111222221212221211121221211112122112121212222221122122212111112112112111111111111111111111111", "positions_angstrom": [[4.542, 2.294, 10.108], [2.344, 7.637, 9.675], [5.346, 8.172, 9.801], [7.817, 4.798, 7.858], [10.42, 2.128, 12.356], [1.522, 1.25, 6.107], [5.402, 3.393, 7.601], [4.64, 0.647, 6.238], [5.441, 0.07, 10.535], [2.52, 8.545, 5.287], [4.015, 4.837, 9.575], [1.077, 5.396, 6.588], [5.463, 1.2, 9.324], [9.558, 6.74, 7.819], [8.636, 4.002, 6.702], [7.048, 1.527, 9.307], [2.49, 7.654, 11.298], [3.071, 0.876, 5.993], [10.462, 2.067, 8.461], [3.598, 8.795, 11.694], [1.096, 7.993, 11.982], [7.542, 6.799, 9.471], [4.815, 1.59, 12.838], [9.84, 5.003, 11.524], [8.571, 2.166, 13.605], [10.388, 7.628, 12.997], [4.422, 9.351, 10.428], [1.106, 8.886, 6.005], [9.61, 6.346, 12.352], [4.436, 5.568, 5.606], [0.708, 10.421, 5.544], [0.608, 2.695, 9.792], [4.964, 9.688, 5.605], [10.241, 6.297, 6.4], [1.336, 2.779, 5.502], [8.065, 9.618, 12.397], [4.288, 5.318, 11.055], [8.467, 0.244, 11.276], [4.064, 2.427, 11.698], [8.159, 0.381, 9.686], [3.061, 6.192, 11.677], [9.483, 5.145, 9.962], [2.011, 4.146, 6.134], [9.467, 0.882, 8.914], [1.316, 8.785, 7.631], [4.153, 4.334, 8.086], [2.446, 2.205, 11.676], [5.995, 3.208, 6.077], [0.04, 7.7, 5.622], [4.352, 5.691, 7.227], [0.857, 4.429, 11.665], [9.374, 8.891, 13.047], [7.597, 3.036, 5.971], [9.241, 5.176, 5.732], [3.246, 9.978, 9.432], [1.02, 2.842, 11.34], [6.965, 8.185, 10.012], [9.753, 3.099, 7.443], [7.278, 8.442, 11.584], [5.626, 4.54, 5.212], [3.855, 8.33, 7.526], [4.02, 8.399, 5.896], [4.667, 7.1, 5.16], [5.421, 1.825, 5.473], [1.115, 1.322, 7.652], [7.662, 9.415, 9.174], [2.792, 3.655, 7.487], [5.012, 0.698, 7.823], [2.661, 8.774, 8.548], [3.067, 4.83, 5.092], [4.296, 4.005, 12.045], [8.626, 5.834, 8.788], [2.525, 8.636, 19.87], [3.618, 3.526, 17.772], [2.457, 2.251, 23.926], [1.053, 5.971, 18.304], [4.286, 9.937, 19.637], [4.348, 8.64, 17.97], [7.706, 8.649, 23.499], [2.455, 6.062, 22.404], [0.706, 8.65, 23.502], [0.707, 3.398, 23.501], [7.707, 7.176, 22.111], [0.512, 7.248, 14.43], [0.706, 9.9, 21.917], [9.387, 1.372, 16.516], [0.707, 1.927, 22.112], [5.957, 7.504, 23.925], [0.707, 4.65, 21.919], [5.25, 5.724, 13.555], [9.454, 9.943, 23.873], [4.098, 6.046, 18.544], [2.434, 5.923, 20.32], [6.295, 8.725, 19.657], [9.455, 2.251, 23.925], [7.196, 0.563, 17.981], [4.207, 8.648, 23.502], [7.705, 1.926, 22.111], [5.908, 2.22, 17.705], [5.956, 6.062, 22.403], [9.169, 9.449, 18.54], [2.444, 3.343, 20.1], [5.926, 5.894, 20.269], [4.828, 10.122, 15.081], [2.456, 7.502, 23.928], [1.069, 8.436, 17.907], [5.955, 0.813, 22.401], [9.456, 7.502, 23.927], [5.914, 0.658, 20.312], [4.254, 1.02, 18.267], [4.204, 4.648, 21.92], [0.743, 9.865, 19.487], [7.706, 9.899, 21.916], [4.133, 5.102, 16.559], [4.204, 9.898, 21.918], [6.121, 1.803, 15.763], [2.454, 9.944, 23.876], [2.455, 0.813, 22.402], [0.706, 7.177, 22.112], [9.456, 0.814, 22.4], [5.956, 2.253, 23.926], [5.955, 4.694, 23.878], [9.529, 0.519, 20.337], [9.419, 5.342, 20.213], [7.706, 3.398, 23.502], [4.206, 1.926, 22.112], [1.084, 0.622, 18.082], [4.206, 7.175, 22.115], [7.704, 4.649, 21.918], [2.453, 4.693, 23.878], [7.551, 4.647, 19.725], [9.456, 6.063, 22.403], [7.67, 10.233, 19.847], [5.775, 3.418, 19.521], [8.075, 3.047, 18.522], [5.848, 7.148, 18.529], [4.119, 4.483, 19.858], [9.456, 4.692, 23.875], [2.509, 0.63, 20.194], [2.41, 1.982, 18.603], [5.956, 9.944, 23.875], [0.798, 4.706, 19.764], [4.2, 8.405, 15.777], [4.206, 3.398, 23.503], [8.905, 4.272, 16.249], [4.024, 4.679, 14.71], [9.467, 2.972, 17.338], [1.181, 7.961, 16.01], [7.491, 8.855, 16.315], [7.391, 5.31, 16.182], [5.534, 6.717, 16.513], [2.728, 6.847, 16.51], [7.163, 10.276, 13.556], [8.549, 6.928, 15.833], [6.922, 5.31, 14.467], [4.597, 7.431, 14.135], [2.3, 9.143, 15.466], [6.002, 4.184, 16.87], [5.635, 5.994, 11.567], [5.806, 0.82, 14.257], [8.656, 10.314, 17.042], [0.536, 3.249, 18.31], [8.542, 8.152, 16.006], [7.483, 5.981, 18.204], [9.252, 2.666, 12.76], [2.372, 7.193, 18.626], [8.88, 3.796, 12.122], [9.642, 8.866, 15.974]]}, "run_times": ["melt and quench of 2 cells with the learned potential PET-MAD, 64 runs (168 atoms): 2,254 to 6,858 s each on 4 vCPUs (AMD EPYC, Intel Xeon).", "r²SCAN relaxation, 124 runs (168 atoms): 97 to 1,110 s each on 16 vCPUs (AMD EPYC, Intel Xeon).", "HSE06 single point, 4 runs (168 atoms): 434 to 783 s each on 16 vCPUs (AMD EPYC, Intel Xeon)."]}